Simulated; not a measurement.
{"formula": "CsLiPb2Br6", "space_group": "R3", "property": "relaxed structure and formation energy", "method": {"name": "r²SCAN+rVV10", "program": "dft"}, "notes": ["A learned potential took the relaxation's first steps, and DFT finished it. No distortion of lower symmetry was looked for, except any that an order of spins or orbitals brings, so the crystal may be unstable against one.", "The values with spin–orbit coupling rest on a further run, with no atom moved. All the others leave it out. In our tests on four compounds of Pb, formation energies lay 0.12 eV per atom below measured enthalpies on average without the coupling, and 0.03 below with it.", "The hull is built from a list of measured and predicted phases of these elements, in the same method. Most of those were relaxed by a learned potential and then loosely by DFT, which in a few left the potential's cell as it was.", "Without spin–orbit coupling, which lowers free atoms of Tl, Pb, Bi and Po, the cohesive energy is too high.", "A label such as Pb1 counts that element's sites, in the structure's order.", "The formation energy is relative to bcc Cs, bcc Li, fcc Pb and solid Br₂.", "Our list of phases has no other structure of this formula, so none was compared.", "Without spin–orbit coupling, the gap in r²SCAN+rVV10 of a halide of Tl or Pb is typically about 10% too narrow.", "With spin–orbit coupling a gap in r²SCAN+rVV10 is usually too narrow, so it needn't be nearer the real one than the gap without."], "values": {"formation_energy_eV_per_atom": -1.338, "energy_above_hull_meV_per_atom": 85, "cohesive_energy_eV_per_atom": 3.09, "band_gap_eV": 3.01, "gap_is_direct": false, "least_direct_gap_eV": 3.05, "density_g_per_cm3": 4.86, "volume_Å3_per_atom": 35.34, "magnetic_order": "none", "formation_energy_with_spin_orbit_eV_per_atom": -1.282, "band_gap_with_spin_orbit_eV": 1.97, "least_direct_gap_with_spin_orbit_eV": 2.08, "dimensions_of_bonding": 3, "is_polar": true, "nearest_neighbours_Å": {"Li–Br": 2.77, "Pb–Br": 2.94, "Cs–Br": 3.47}, "neighbours": {"Cs": "9 Br (3 at 3.47, 3 at 3.86 and 3 at 4.35 Å) [3 more Br at 4.86 Å]", "Li": "6 Br (3 at 2.77 and 3 at 2.92 Å) [LiBr₆ octahedron, angles 82 to 102°]", "Pb1": "6 Br (3 at 2.98 and 3 at 3.06 Å) [PbBr₆ octahedron, angles 75 to 103°]", "Pb2": "6 Br (3 at 2.94 and 3 at 3.06 Å) [PbBr₆ octahedron, angles 77 to 102°]", "Br1": "1 Li at 2.92 Å, 2 Pb at 2.98 and 3.06 Å and 1 Cs at 3.86 Å", "Br2": "1 Li at 2.77 Å, 2 Pb at 2.94 and 3.06 Å and 2 Cs at 3.47 and 4.35 Å"}, "shortest_distances_of_other_pairs_Å": {"Li–Pb": 3.94}, "lowest_mixture_of_other_formulas": [{"formula": "CsPb2Br5", "space_group": "I4/mcm", "share_of_atoms": 0.8, "formation_energy_eV_per_atom": -1.345, "structure_is_from": "the Materials Project"}, {"formula": "LiBr", "space_group": "Fm-3m", "share_of_atoms": 0.2, "formation_energy_eV_per_atom": -1.736, "structure_is_from": "the Materials Project"}], "energy_above_that_mixture_meV_per_atom": 85}, "structure": {"cell": {"a": 7.672, "c": 20.8}, "sites": [["Cs", "3a", 0, 0, 0], ["Li", "3a", 0, 0, 0.4533], ["Pb", "3a", 0, 0, 0.264], ["Pb", "3a", 0, 0, 0.7861], ["Br", "9b", 0.0014, 0.319, 0.5299], ["Br", "9b", 0.0177, 0.5669, 0.0357]], "relaxed_in": "r²SCAN+rVV10", "before_relaxation": {"source": "a calculated one from the Alexandria database", "space_group": "R3", "cell": {"a": 7.896, "c": 21.305}, "sites": [["Cs", "3a", 0, 0, 0], ["Li", "3a", 0, 0, 0.4434], ["Pb", "3a", 0, 0, 0.265], ["Pb", "3a", 0, 0, 0.7858], ["Br", "9b", 0.0019, 0.3428, 0.5309], ["Br", "9b", 0.0225, 0.575, 0.0391]]}}, "notes_on_the_results": {"notes": ["Through its 6 Br, Li shares a face with 1 Pb, edges with 3 Pb, and corners with 3 Pb. Through its 6 Br, Pb1 shares a face with 1 Li, and corners with 3 Li and 6 Pb (Pb–Br–Pb 125 to 161°). Through its 6 Br, Pb2 shares edges with 3 Li, and corners with 6 Pb (Pb–Br–Pb 125 to 161°). That count leaves out Cs.", "No moments survive from a start with parallel spins.", "The band gap is indirect, from Γ to a point near k = (0.14, −0.13, 0.62). At their nearest, the two edges' k-points lie 0.23 Å⁻¹ apart. The least direct gap lies at Γ. Here k is in the reciprocal axes of the conventional cell."], "on_the_method": {"known_error": "On compounds with a large volume per atom in our tests, it missed measured formation enthalpies by 0.06 eV per atom and volumes by 1.7% on average. Its competing phases and elements may have used any of our builds. Put on one zero, their energies agreed within 0.13 meV per atom in nine of ten, but about one magnetic run in fifty ended in another state."}}, "run_times": {"relaxation_and_ground_state": ["The learned potential PET-MAD, first guess at the structure, which DFT may not use (10 atoms): 8 s on 4 vCPUs (AMD EPYC).", "r²SCAN+rVV10 single point, 2 runs (10 atoms): 11 s (16 k-points) and 15 s (3×3×3 k-mesh, spin-polarised) on 4 vCPUs (Intel Xeon).", "r²SCAN+rVV10 relaxation (10 atoms, 3×3×3 k-mesh, 9 steps): 31 s on 4 vCPUs (Intel Xeon).", "r²SCAN+rVV10 relaxation (10 atoms, 5×5×5 k-mesh, 2 steps): 10 s on 16 vCPUs (Intel Xeon).", "r²SCAN+rVV10 single point with band energies (10 atoms, 3×3×3 k-mesh, bands at 51 k-points): 15 s on 16 vCPUs (Intel Xeon).", "r²SCAN+rVV10 single point with band energies, 2 runs (10 atoms, 3×3×3 k-mesh): 20 s (bands at 15 k-points) and 23 s (bands at 18 k-points) on 4 vCPUs (Intel Xeon).", "r²SCAN+rVV10+SOC single point with band energies, 2 runs (10 atoms, 16 k-points): 9 s (bands at 9 k-points) and 21 s (with a search for the band edges over many further k-points) on 16 vCPUs (Intel Xeon).", "Together these used 22 vCPU-minutes."]}}